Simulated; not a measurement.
{"formula": "KNaSe5", "space_group": "Cm", "property": "spin–orbit splittings at the band edges", "method": {"name": "r²SCAN with spin–orbit coupling", "program": "dft", "known_error": "In our tests on 11 semiconductors with no atom heavier than tellurium, r²SCAN's split-off energies were typically 5% under the measured ones (in Carrier and Wei, arXiv:cond-mat/0403409), while its gaps are usually too narrow, and its spin splittings have had only one test against measurement (Sakano et al., arXiv:1205.3005)."}, "notes": ["The bands, and so the gap, were made self-consistent with spin–orbit coupling, with no atom moved.", "Coordinates of k are in the reciprocal axes of the conventional cell."], "caution": "The crystal's structure or ground state is in some doubt; see the notes after the results.", "structure": {"cell": {"a": 9.98, "b": 8.106, "c": 5.072, "beta": 114.55}, "sites": [["K", "2a", 0, 0, 0], ["Na", "2a", 0.3866, 0, 0.7474], ["Se", "2a", 0.6835, 0, 0.349], ["Se", "4b", 0.0927, 0.2677, 0.5971], ["Se", "4b", 0.2696, 0.2535, 0.0845]], "relaxed_in": "r²SCAN+rVV10", "starting_structure": "a calculated one from the Open Quantum Materials Database"}, "values": {"r²SCAN_gap_without_the_coupling_eV": 0.77, "r²SCAN_gap_with_the_coupling_eV": 0.75, "valence_top_at": "Γ", "conduction_bottom_at": "near k = (0, 0.53, 0.5)", "valence_spin_splitting_meV": 0, "valence_spin_splitting_coefficient_α_eV_Å": 0.07, "conduction_spin_splitting_meV": 21}, "ground_state": {"method": "r²SCAN+rVV10", "program": "dft", "energy_above_hull_meV_per_atom": 26, "magnetic_order": "none"}, "notes_on_the_results": {"notes": ["Without the coupling, neither edge is a threefold level that lies clear of the other bands, so no split-off energy is given.", "Spins at the valence edge: the band's two branches lie within 1 meV of each other. Near Γ they part by 2αk, with a linear coefficient α of 0.07 eV Å along [0 1 0] and next to nothing across it. The spins keep mostly to one axis, along [2 0 3]. Their component along it makes up 92% of their squared length, with each direction of k weighted by its splitting squared. Rashba's pattern makes up 52% of the spins' squared length, with the same weights.", "Spins at the conduction edge: the band's two branches lie 21 meV apart, with their spins along [3 0 1]. The edge is a valley away from the k-points at which time reversal makes them meet, so it has no linear coefficient. Of such points the band comes nearest to the edge at the zone-boundary point k = (0, 0, 0.5), 77 meV higher, near which its branches part by 2αk, with α of 0.18 eV Å along [0 1 0], 0.11 along [1 0 3], and next to nothing at right angles to both.", "The remaining notes are on the crystal's structure and ground state.", "At its size, the gap in r²SCAN+rVV10 is typically 20 to 40% too narrow, by our tests, and can be under half the real one."]}, "run_times": {"this_property": ["r²SCAN single point, 2 runs (7 atoms): 9 s (48 k-points) and 30 s (245 k-points) on 4 vCPUs (Intel Xeon).", "r²SCAN single point with band energies (7 atoms, 120 k-points, bands at 192 k-points): 12 s on 16 vCPUs (Intel Xeon).", "r²SCAN single point with band energies (7 atoms, 120 k-points, bands at 39 k-points): 36 s on 4 vCPUs (Intel Xeon).", "r²SCAN+SOC single point with band energies (7 atoms, 90 k-points, with a search for the band edges over many further k-points): 67 s on 16 vCPUs (Intel Xeon).", "Together these used 26 vCPU-minutes."]}}